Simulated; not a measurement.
{"formula": "BiPt3O8", "space_group": "P6_3mc", "property": "optical response and colour of a metal", "method": {"name": "r²SCAN", "program": "dft", "known_error": "In our tests on 21 metals, its reflectance near 633 nm missed the measured one by 4 percentage points in the median, but by 19 to 28 in copper, TiN and AuAl₂, and in an earlier test by 38 in VN."}, "notes": ["The spectrum is that of independent particles, without local fields or spin–orbit coupling. The free electrons' damping isn't calculated, but taken as 0.1 eV. The transitions between bands are smeared by 0.1 eV, and their lifetimes, which would smooth peaks and dips, are left out.", "A reflectance is a flat surface's at normal incidence, and the colour is that of its mirror reflection in daylight. They and ε are means over polarisations. The film is free-standing and has that mean ε, and the sunlight is AM1.5G. The sphere is far smaller than the wavelength, and a value for a range is a mean over photon energy. The dip is the lowest clear local minimum from 390 to 750 nm, and its place is only rough."], "caution": "Some of these results are doubtful; see the notes after them.", "structure": {"cell": {"a": 6.219, "c": 9.694}, "sites": [["Bi", "2b", "1/3", "2/3", 0], ["Pt", "6c", 0.1674, 0.8326, 0.2912], ["O", "2a", 0, 0, 0.1935], ["O", "2b", "1/3", "2/3", 0.3906], ["O", "6c", 0.1463, 0.8537, 0.9027], ["O", "6c", 0.4818, 0.5182, 0.1821]], "relaxed_in": "r²SCAN", "starting_structure": "a calculated one from the Alexandria database"}, "values": {"unscreened_plasma_energy_of_free_electrons_eV": null, "polarisation_of_plasmon_and_onset": "none, as they are those of the mean ε", "lowest_plasmon_eV": null, "interband_onset_eV": null, "reflectance_percent": {"450 nm": 24, "550 nm": 22, "633 nm": 18, "650 nm": 17}, "permittivity_at_633_nm": {"ε1": 6.1, "ε2": 1.2}, "dip_in_reflectance": {"wavelength_nm": 670, "reflectance_percent": 16}, "interband_ε2": {"0.5 eV": 6.4, "0.75 eV": 1.4, "1 eV": 3.6, "1.25 eV": 3.1, "1.5 eV": 3.6, "2 eV": 1.2, "3 eV": 3.4, "5 eV": 8.7}, "colour_CIELAB": {"L*": 53, "a*": -3, "b*": -5, "C*": 5}, "sunlight_absorbed_by_an_opaque_piece_percent": 77, "daylight_through_a_10_nm_film_percent": 75, "width_of_hyperbolic_range_eV": 0.09, "absorption_of_a_small_sphere_in_water_um2_per_um3": {"400 to 700 nm": 5.8, "700 to 1350 nm": 6.0}, "mean_interband_ε2_from_800_to_2500_nm": 3.1}, "ground_state": {"method": "r²SCAN", "program": "dft", "energy_above_hull_meV_per_atom": 83, "magnetic_order": "none"}, "notes_on_the_results": {"notes": ["In this method it is a semimetal, whose few free carriers depend on how the Fermi level is smeared. Their plasma energy comes out about 1.5 eV (0.5 across c and 2.5 along c), which is too rough to count as a value, and the plasmon gets none either.", "Up to 8 eV, the mean ε₂ of the transitions between bands has local peaks of 3.7 at 1.5 eV and 9.0 at 5.1 eV. It is already over 1 at 0.3 eV, the lowest energy that is looked at, so no onset is given.", "At 633 nm, by axis, ε is 7.6 + 1.2i across c and 3.0 + 1.1i along c. Depending on the polarisation, it reflects 22% across c and 9% along c, a contrast of 14 points by the unrounded values.", "Between 0.5 and 5 eV, a small sphere of it in water absorbs with its most prominent peak at 0.71 eV, where its cross-section for each volume is 16 μm² per μm³ and ε is −3.3 + 1.8i for the polarisation that absorbs most. By 5 eV that cross-section has risen further, to 25. The sphere's plasmon needs ε₁ near −3.5 and a small ε₂.", "From 0.66 eV to 0.75 eV the crystal is hyperbolic: ε₁ is negative for one polarisation and positive for another, and in both larger in size than ε₂. The loss matters least at 0.71 eV, where ε is 4.5 + 2.2i across c and −3.3 + 1.8i along c. Its lower end is set by the positive ε₁, and just beyond it ε is 2.7 + 3.2i across c. Its upper end is set by the negative ε₁, and just beyond it ε is −1.4 + 1.5i along c.", "The remaining notes are on the crystal's structure and ground state.", "The ground state's bands, in r²SCAN, touch or overlap only slightly, and that functional can close a real gap."]}, "run_times": {"this_property": ["r²SCAN single point with independent-particle optics (24 atoms, 245 k-points, 248 bands, k·p interpolation between the k-points): 3.3 min on 4 vCPUs (AMD EPYC)."]}}